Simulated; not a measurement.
{"formula": "NiTiF6", "space_group": "Fm-3m", "property": "phonon spectrum", "method": {"name": "harmonic phonons by finite displacements in r²SCAN+U", "program": "Our DFT code for the forces and phonopy 4.13 for the interpolation, with our own scripts for the force constants and sums", "known_error": "In our tests of r²SCAN, 11 of 136 crystals with a measured structure had an imaginary mode, and in 7 crystals whose lowest mode was at 20i to 73i cm⁻¹, VASP's lay within 9 cm⁻¹ of it."}, "notes": ["The force constants are from frozen waves at 4 distinct wavevectors, on a superlattice that is at least 10 Å across.", "Its magnetic state has less symmetry than its space group, as has any distortion that comes with it, which can split modes, and where it makes two kinds of one named point, the softer is listed.", "The LO–TO splitting is from Born charges and ε∞ found by perturbation theory in our DFT code with PBEsol+U, on the crystal as relaxed in PBEsol+U, with a U of 6.2 eV on Ni, so the longitudinal modes and the highest frequency are less sure than the rest.", "The optical frequencies at Γ are without the shift of the longitudinal modes.", "The zone's boundary is listed only where a wave doubles the cell.", "The dispersion's lines are in the reciprocal axes of the conventional cell, and run from Γ up to the wave that doubles the primitive cell. A point with * is interpolated, which is least sure for the lowest branches, and can make a real mode imaginary. At ζ = 0 the longitudinal modes have their shift for that direction. The moments make some equivalent directions unlike. Each line is only one of those, and its indices don't say which.", "A negative frequency is an imaginary one.", "The remaining notes are on the crystal's structure and ground state.", "In our tests on five chlorides and bromides, the gap in r²SCAN with a U was up to 1.5 eV too narrow. We have tested no fluoride, whose gap may be several eV too narrow.", "r²SCAN+U can choose the wrong magnetic order, or give one to a crystal that really has none."], "caution": "Some of these results are doubtful; see the notes after them.", "structure": {"cell": {"a": 7.72}, "sites": [["Ni", "4a", 0, 0, 0], ["Ti", "4b", 0.5, 0.5, 0.5], ["F", "24e", 0.2578, 0, 0]], "relaxed_in": "r²SCAN+U (U = 2.4 eV on Ni and 1.4 eV on Ti)", "starting_structure": "a calculated one from the Alexandria database"}, "values": {"has_imaginary_modes": true, "most_imaginary_frequency_cm-1": -49, "most_imaginary_at": "Γ", "highest_frequency_cm-1": 735, "optical_frequencies_at_gamma_cm-1": [-49, -49, -49, 168, 168, 168, 227, 227, 227, 280, 280, 280, 349, 349, 349, 501, 501, 565, 565, 565, 686], "highest_longitudinal_frequency_at_gamma_cm-1": 728, "frequencies_at_zone_boundary_cm-1": {"X": [-49, 76, 76, 130, 139, 139, 173, 181, 181, 199, 210, 211, 238, 238, 283, 359, 359, 377, 502, 572, 572, 588, 618, 663], "L": [99, 100, 100, 111, 111, 127, 181, 190, 190, 228, 233, 233, 268, 268, 297, 302, 302, 338, 529, 529, 540, 540, 678, 735]}, "dispersion_cm-1": {"(ζ, 0, 0)": {"ζ = 0": [-49, -49, -49, 0, 0, 0, 168, 168, 168, 227, 227, 273, 280, 280, 280, 349, 349, 349, 501, 501, 565, 565, 686, 728], "ζ = 1/4*": [-49, 13, 13, 34, 34, 84, 168, 169, 169, 226, 226, 274, 276, 276, 281, 330, 352, 352, 502, 509, 566, 566, 684, 722], "ζ = 1/2*": [-49, 58, 58, 85, 85, 148, 170, 170, 170, 221, 221, 242, 264, 264, 282, 324, 357, 357, 502, 528, 569, 569, 676, 702], "ζ = 3/4*": [-49, 72, 72, 125, 125, 161, 172, 175, 175, 196, 214, 214, 248, 248, 283, 357, 359, 359, 502, 557, 571, 571, 654, 672], "ζ = 1": [-49, 76, 76, 130, 139, 139, 173, 181, 181, 199, 210, 211, 238, 238, 283, 359, 359, 377, 502, 572, 572, 588, 618, 663]}, "(ζ, ζ, 0)": {"ζ = 0": [-49, -49, -49, 0, 0, 0, 168, 168, 168, 227, 227, 273, 280, 280, 280, 349, 349, 349, 501, 501, 565, 565, 686, 728], "ζ = 1/4*": [-11, 22, 48, 48, 78, 99, 162, 169, 176, 224, 232, 261, 276, 276, 285, 326, 337, 355, 506, 513, 554, 568, 682, 727], "ζ = 1/2*": [79, 82, 95, 99, 114, 158, 160, 170, 188, 215, 234, 238, 264, 265, 280, 299, 329, 365, 516, 528, 540, 575, 674, 711], "ζ = 3/4*": [50, 105, 110, 121, 130, 135, 171, 176, 179, 201, 214, 226, 248, 249, 275, 336, 350, 373, 510, 538, 561, 584, 660, 672], "ζ = 1": [-49, 76, 76, 130, 139, 139, 173, 181, 181, 199, 210, 211, 238, 238, 283, 359, 359, 377, 502, 572, 572, 588, 618, 663]}, "(ζ, ζ, ζ)": {"ζ = 0": [-49, -49, -49, 0, 0, 0, 168, 168, 168, 227, 227, 273, 280, 280, 280, 349, 349, 349, 501, 501, 565, 565, 686, 728], "ζ = 1/8*": [-36, -33, -33, 44, 44, 59, 165, 170, 170, 228, 228, 268, 278, 278, 284, 344, 344, 348, 505, 505, 562, 562, 685, 729], "ζ = 1/4*": [44, 50, 51, 83, 83, 113, 155, 175, 175, 230, 231, 257, 273, 273, 289, 329, 329, 345, 513, 513, 555, 555, 682, 732], "ζ = 3/8*": [81, 84, 84, 107, 107, 140, 158, 183, 183, 233, 234, 240, 268, 268, 295, 312, 312, 341, 523, 523, 547, 547, 679, 734], "ζ = 1/2": [99, 100, 100, 111, 111, 127, 181, 190, 190, 228, 233, 233, 268, 268, 297, 302, 302, 338, 529, 529, 540, 540, 678, 735]}}, "density_of_states": {"bin_width_cm-1": 40, "percent_of_modes": [1, 4, 12, 8, 12, 11, 12, 4, 8, 2, 0, 0, 4, 7, 5, 0, 5, 3, 1], "percent_imaginary": 1.2}, "mean_frequency_cm-1": null, "zero_point_energy_meV_per_atom": null, "vibrational_entropy_J_per_K_mol_atoms": null, "isochoric_heat_capacity_J_per_K_mol_atoms": null}, "ground_state": {"method": "r²SCAN+U", "program": "our DFT code", "energy_above_hull_meV_per_atom": 11, "magnetic_order": "antiferromagnetic"}, "notes_on_the_results": {"notes": ["There are imaginary modes at 2 of the 4 wavevectors that were calculated. The lowest calculated mode is 49i cm⁻¹ at Γ. It has 100% of its kinetic energy on F. F moves furthest. So the crystal would distort at 0 K, unless zero-point motion prevents it. Heat can make such a structure stable, which harmonic phonons can't show.", "The sums over the modes don't count as values, since they need every mode to be real. With every imaginary mode, which is 1.2% of all, taken as a real one of the same size, the sums over the zone give a mean frequency of 298 cm⁻¹, a zero-point energy of 55.3 meV per atom, and at 298 K an entropy of 24.3 and a heat capacity of 20.4 J/(K·mol of atoms). The lowest gap in the spectrum runs from 377 to 501 cm⁻¹.", "The forces are those of its calculated antiferromagnetic order at 0 K.", "The remaining notes are on the crystal's structure and ground state.", "The crystal lies 11 meV per atom above another structure of this formula, one from our own calculations in space group R-3."]}, "run_times": {"this_property": ["Our DFT code, r²SCAN+U single point (16 atoms, 64 k-points, spin-polarised): 22 s on 4 vCPUs (Intel Xeon).", "Our DFT code, r²SCAN+U single point, 27 runs (spin-polarised): from 15 s (16 atoms, 64 k-points) to 77 s (32 atoms, 32 k-points) on 16 vCPUs (Intel Xeon), summing to 17 min.", "Our DFT code, PBEsol+U single point, 2 runs (16 atoms, spin-polarised): 10 s (49 k-points) and 31 s (196 k-points) on 4 vCPUs (Intel Xeon).", "Our DFT code, PBEsol+U relaxation (16 atoms, 49 k-points, spin-polarised, 5 steps): 18 s on 4 vCPUs (Intel Xeon).", "Our DFT code, PBEsol+U single point with band energies (16 atoms, 196 k-points, bands at 36 k-points, spin-polarised): 15 s on 16 vCPUs (Intel Xeon).", "Our DFT code, PBEsol+U single point with band energies (16 atoms, 196 k-points, bands at 8 k-points, spin-polarised): 28 s on 4 vCPUs (Intel Xeon).", "Our DFT code, PBEsol+U DFPT permittivity and Born charges with their ground state (16 atoms, 49 k-points, further k-points of its own for the field's response, spin-polarised): 32 s on 16 vCPUs (Intel Xeon).", "phonopy, phonon spectrum and thermal properties from given force constants (8 atoms): 4 s on 4 vCPUs (AMD EPYC).", "phonopy, phonon density of states from given force constants (8 atoms): 3 s on 4 vCPUs (AMD EPYC).", "phonopy, phonon dispersion from given force constants (8 atoms): 2 s on 4 vCPUs (AMD EPYC).", "Together these used 5.0 vCPU-hours."]}}